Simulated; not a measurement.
{"formula": "PbF2", "space_group": "Fm-3m", "property": "the elastic constants, and the bulk, shear and Young's moduli", "method": {"name": "small strains, starting from the crystal as relaxed in vdW-DF2", "program": "VASP 6.6.1", "run_in": "vdW-DF2", "as_run": ["VASP strained the relaxed crystal, in vdW-DF2."], "in_general": "The cell is strained slightly along each independent direction, its atoms are relaxed, and the elastic constants are read from the stresses, in the ground state's own method and magnetic order. The moduli are Hill's means for a dense polycrystal at 0 K. They say how a perfect crystal gives at first, and nothing of when it yields or breaks. Our DFT code, VASP or ABINIT gives the forces and stresses, and our own scripts fit the constants to them. Outside our DFT code they also relax the atoms, and they correct VASP's stress for its cutoff."}, "notes": ["VASP strained the relaxed crystal, in vdW-DF2."], "values": {"bulk_modulus_in_GPa": 65, "shear_modulus_in_GPa": 22, "Young's_modulus_in_GPa": 59}, "structure": {"cell": {"a": 6.08}, "sites": [["Pb", "4a", 0, 0, 0], ["F", "8c", 0.25, 0.25, 0.25]], "relaxed_in": "vdW-DF2", "starting_structure": "a measured one from the Crystallography Open Database"}, "notes_on_the_results": {"notes": ["Elastic constants in GPa (atoms relaxed under strains of about 1%): C₁₁ = 98.1, C₁₂ = 48.2, C₄₄ = 20.0.", "A polycrystal, by Hill's mean: bulk modulus 64.8 GPa, shear modulus 21.9 GPa, Young's modulus 58.9 GPa, Poisson's ratio 0.35."]}, "run_times": {"this_calculation": ["The learned potential PET-OMat, finite-difference Hessian to precondition DFT's relaxation, 2 runs (3 atoms): 9 s each on 4 vCPUs (AMD EPYC).", "VASP, vdW-DF2 relaxation in a fixed cell for the elastic constants, 2 runs (3 atoms, 7×7×7 k-mesh, 3 steps): 48 to 60 s each on 16 vCPUs.", "Together these used 30 vCPU-minutes."]}}